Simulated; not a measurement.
{"formula": "Ce8VS17", "space_group": "C2/m", "property": "electric field gradients and quadrupole couplings", "method": {"name": "r²SCAN", "program": "dft", "known_error": "In our tests on 74 crystals, none a known magnet or with a U, 83 quadrupole couplings lay typically 10% from the measured ones, but small ones can be far off, and in four salts with nearly degenerate d orbitals Fe's Mössbauer splittings were mostly 1.6 to 3 times too large."}, "notes": ["The gradients are for atoms at rest. Vzz is the tensor's principal value of largest size. A coupling is the size of eQVzz/h, for the isotope's tabulated quadrupole moment Q (Stone, IAEA, INDC(NDS)-0833, 2021). A site's number counts its element's sites in the structure's order.", "Spin–orbit coupling is left out, which can move the gradients at and beside Ce. In our tests it moved some heavy elements' by next to nothing, and Bi's in Bi₂Se₃ by over half.", "The gradients are those of the magnetic state, whose order, uneven filling of the orbitals or slight distortion can give a site a gradient or an asymmetry that the structure's symmetry forbids. Where it makes a site's atoms differ, the largest is given. An NQR line leaves out the hyperfine field of that order, which would split it.", "The remaining notes are on the crystal's structure and ground state.", "r²SCAN leaves the 4f electron of trivalent Ce at the Fermi level, which can make an insulator a metal. A partly filled 4f shell has several states in r²SCAN, and a calculation can end in one that is up to 0.1 eV per atom above the lowest.", "Beside the open 4f shell of trivalent Ce, Eu or Yb, the gap in r²SCAN usually opens at the 4f levels, and was 4 to 8 times too narrow in our tests on five oxides.", "r²SCAN can choose the wrong magnetic order, or give one to a crystal that really has none."], "caution": "Some of these results are doubtful; see the notes after them.", "structure": {"cell": {"a": 13.395, "b": 8.511, "c": 10.506, "beta": 100.68}, "sites": [["Ce", "4i", 0.2062, 0, 0.4561], ["Ce", "4i", 0.3158, 0, 0.9772], ["Ce", "8j", 0.0573, 0.2444, 0.7058], ["V", "2a", 0, 0, 0], ["S", "2c", 0, 0, 0.5], ["S", "4i", 0.0602, 0, 0.2239], ["S", "4i", 0.2077, 0, 0.7218], ["S", "4i", 0.3029, 0, 0.2427], ["S", "4i", 0.4784, 0, 0.8326], ["S", "8j", 0.1272, 0.3032, 0.4676], ["S", "8j", 0.1306, 0.1902, 0.973]], "relaxed_in": "r²SCAN", "starting_structure": "a guess, made by putting other elements into another crystal's structure, and relaxing or resizing it with learned potentials"}, "values": {"sites": {"Ce1": {"Vzz_1e21_V_per_m2": null}, "Ce2": {"Vzz_1e21_V_per_m2": null}, "Ce3": {"Vzz_1e21_V_per_m2": null}, "V": {"Vzz_1e21_V_per_m2": 1.23, "asymmetry": 0.41, "Vzz_axis": "towards a neighbouring S", "isotope": "51V", "quadrupole_coupling_size_MHz": 1.54, "highest_NQR_line_MHz": 0.325}, "S1": {"Vzz_1e21_V_per_m2": -0.44, "asymmetry": 0.2, "isotope": "33S", "quadrupole_coupling_size_MHz": 0.739, "highest_NQR_line_MHz": 0.372}, "S2": {"Vzz_1e21_V_per_m2": -0.68, "asymmetry": 0.32, "isotope": "33S", "quadrupole_coupling_size_MHz": 1.15, "highest_NQR_line_MHz": 0.584}, "S3": {"Vzz_1e21_V_per_m2": 0.6, "asymmetry": 0.73, "isotope": "33S", "quadrupole_coupling_size_MHz": 1.01, "highest_NQR_line_MHz": 0.549}, "S4": {"Vzz_1e21_V_per_m2": -0.57, "asymmetry": 0.7, "isotope": "33S", "quadrupole_coupling_size_MHz": 0.951, "highest_NQR_line_MHz": 0.513}, "S5": {"Vzz_1e21_V_per_m2": 1.42, "asymmetry": 0.86, "isotope": "33S", "quadrupole_coupling_size_MHz": 2.38, "highest_NQR_line_MHz": 1.33}, "S6": {"Vzz_1e21_V_per_m2": 0.47, "asymmetry": 0.96, "isotope": "33S", "quadrupole_coupling_size_MHz": 0.784, "highest_NQR_line_MHz": 0.448}, "S7": {"Vzz_1e21_V_per_m2": 1.8, "asymmetry": 0.78, "isotope": "33S", "quadrupole_coupling_size_MHz": 3.02, "highest_NQR_line_MHz": 1.66}}}, "ground_state": {"method": "r²SCAN", "program": "dft", "energy_above_hull_meV_per_atom": 20, "magnetic_order": "ferromagnetic", "kind_of_order_is_decided_in_this_method": false}, "notes_on_the_results": {"notes": ["In 10²¹ V/m², Vzz comes out as −3.64 (asymmetry 0.13) at Ce1, +2.1 (asymmetry 0.62) at Ce2 and −4.79 (asymmetry 0.85) at Ce3. That isn't given as a value, since the f shell may be partly filled, and this calculation can't be relied on for which of its orbitals are filled.", "By Löwdin's projections, V's d orbitals hold 3.65 electrons, and dxy + dx²−y² − (dxz + dyz)/2 − dz² is +0.17, with z along the axis of Vzz. These counts move charge from anions to cations, so they compare only between sites with like neighbours, and to about 0.03 electron. A positive imbalance makes Vzz more positive, but uneven p orbitals, which aren't counted, often outweigh it.", "Where the asymmetry is near 1, Vzz's sign and axis say little.", "The remaining notes are on the crystal's structure and ground state.", "The magnetic order is undecided, since the lowest states are too close to rank with confidence."]}, "run_times": {"this_property": ["r²SCAN single point with electric field gradients (26 atoms, 72 k-points, spin-polarised): 3.1 min on 16 vCPUs (Intel Xeon).", "r²SCAN single point (26 atoms, 72 k-points, spin-polarised): 5.6 min on 16 vCPUs (Intel Xeon).", "Together these used 2.3 vCPU-hours."]}}